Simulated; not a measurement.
{"material": "amorphous SiO₂/largely crystalline HfO₂ with an oxide layer of 75% Ge and 25% Sr", "family": "dipole layers between amorphous silica and largely crystalline hafnia", "design": {"dopant": "Ge", "codopant": "Sr", "share": 25}, "added_cations_1e14_per_cm2": {"Ge": 5.44, "Sr": 1.81}, "method": "Learned potentials made this structure. NEP89 quenched the two films, and PET-MAD relaxed them, and then, with every mass set to 25 u, melted the middle of the stack at 5000 K, held it at 3200 K for 4.5 ps, cooled it to 1400 K in 9 ps and then to 100 K, and relaxed it. r²SCAN at 500 eV (PAW, Γ point, dipole correction) then relaxed it for up to 12 steps, towards 0.12 eV/Å. Atoms tagged 0 stayed where the potentials put them, and those tagged 2 moved as one body. The undoped stacks' and crystalline oxides' values were calculated beforehand in the DFT code, with the same PAW files. A threshold shift is the vacuum step of a blank, which is the same stack with a layer of HfO₂, less this stack's.", "check_against_measurements": "This method missed its check: for six elements, differences between mean shifts were 0.32 V off, where 0.25 was allowed and predicting no change gives 0.44. That supports a large change's direction, and not its size. The other quantities are unchecked. No measured shift was compared for Ge. Measured with Sr alone, in other stacks: the most negative of five caps of unknown dose (Kirsch et al., Applied Physics Letters, 2008), whose shifts were 0.25 to 0.6 V in size (Sivasubramani et al., VLSI Symposium 2007).", "limits": "There is no silicon channel, gate metal or fixed charge, and the layer was put at the interface by hand. The potentials have no explicit long-range electrostatics. PET-MAD's energies favour large dipoles more than r²SCAN's do, so it probably exaggerates differences between layers. The slab's free faces can set its gap. The melt's height is fixed by an assumed volume for each oxide, which the added thickness mostly repeats.", "note": "This is one small glass. Its step scatters from glass to glass by 0.6 to 1.2 V, depending on the layer, so only the mean of many is a prediction. A state's shares are as the DFT code divides it among the atoms, and another division would give other shares.", "zero_of_the_shifts": "The blank only adds HfO₂ to HfO₂, which should shift nothing, yet its vacuum step lies 0.26 ± 0.05 V from that of the stack with no layer, for an unknown cause. So the zero of these shifts is unsure by about that much, and those from the blank were mostly more negative than the measured ones.", "threshold_shift_of_all_cells_V": {"mean": -0.5, "standard_error": 0.07, "cells": 128, "mean_from_the_stack_with_no_layer": -0.235}, "r2SCAN": {"vacuum_step_hafnia_less_silica_eV": -1.428, "slab_gap_eV": 4.179, "highest_filled_state_shares": {"Si": 0.0, "O": 0.94, "Hf": 0.05, "Ge": 0.0, "Sr": 0.0}, "lowest_empty_state_shares": {"Si": 0.02, "O": 0.58, "Hf": 0.16, "Ge": 0.22, "Sr": 0.02}, "threshold_shift_V": -0.484, "largest_force_left_eV_per_angstrom": 0.089, "dopants": {"Ge": {"effective_coordination_number": 4.09, "oxygen_bond_angstrom": 1.767, "share_of_its_oxygens_on_Si": 0.23, "share_of_its_oxygens_on_Hf": 0.64}, "Sr": {"effective_coordination_number": 4.8, "oxygen_bond_angstrom": 2.531, "share_of_its_oxygens_on_Si": 0.7, "share_of_its_oxygens_on_Hf": 0.6}}, "Si_O_Si_bridges": 42, "oxygens_on_one_Si": 12, "O_O_bonds": 0}, "structure_from_the_learned_potentials": {"cell_angstrom": [10.5, 10.5, 29.0], "elements": "Si Si O O O O Si Si O Si Si Si O O Si O O O O O Si Si Si O Si Si O O Si Si O Si O O O O O Si Si O O O O O O O O O O O Si O Si O O O Si O O O Si O O O O O O O O Si Si O O O O O O O O Hf Hf O Hf Hf O O Hf O O Hf Hf O O O Hf O O O O O O O Hf O O Hf Hf Hf Hf O O Hf Hf O O O Hf Hf O O O O O O Hf O O Hf Hf O O O O Hf O O Hf O O O Hf O Hf O Ge O O O Ge Ge Ge O O O Ge O O O Sr O O O Sr O Ge O", "tags": "0101000101110111110101010110000011101111000110111011010110100001100110101222221122222221122112121212111111122221122122211121221212122111112211111111111111111111111111", "positions_angstrom": [[0.085, 1.847, 6.249], [1.033, 8.128, 9.295], [5.733, 1.923, 8.912], [9.588, 3.723, 12.395], [9.48, 2.924, 5.618], [9.494, 8.159, 6.189], [8.336, 3.964, 6.245], [9.821, 6.755, 14.465], [6.788, 7.422, 5.959], [3.311, 2.571, 11.328], [6.909, 1.684, 9.99], [3.31, 0.298, 12.967], [6.843, 3.628, 5.67], [3.677, 5.758, 11.04], [4.559, 7.156, 11.215], [3.644, 8.026, 12.226], [9.768, 1.236, 13.831], [0.052, 5.308, 14.337], [8.656, 5.58, 6.14], [6.09, 7.034, 11.873], [0.212, 9.227, 6.54], [9.935, 4.553, 11.06], [4.4, 2.756, 8.517], [6.188, 4.012, 13.469], [8.275, 7.118, 6.621], [8.851, 6.934, 9.667], [9.577, 6.809, 16.09], [4.267, 8.167, 5.178], [3.259, 9.254, 5.928], [3.869, 7.798, 8.296], [1.657, 8.867, 5.817], [5.261, 3.991, 5.931], [6.791, 1.418, 13.136], [8.728, 5.495, 10.454], [1.324, 2.965, 14.887], [4.216, 2.88, 5.306], [2.157, 9.717, 13.418], [6.358, 0.022, 12.402], [7.548, 7.723, 12.266], [3.471, 3.055, 9.799], [1.594, 2.156, 5.7], [10.28, 0.24, 6.053], [2.362, 7.375, 8.724], [4.71, 7.824, 9.722], [3.388, 1.45, 14.086], [8.092, 7.309, 8.241], [8.382, 1.536, 9.325], [2.658, 1.076, 11.619], [7.036, 2.953, 11.026], [3.715, 9.208, 7.498], [6.248, 2.796, 12.445], [1.142, 8.822, 10.708], [5.203, 6.975, 5.857], [8.515, 7.017, 13.418], [8.313, 3.641, 7.825], [7.259, 9.247, 12.811], [2.472, 1.902, 15.354], [0.012, 2.103, 7.851], [10.391, 6.977, 9.253], [4.516, 6.73, 7.297], [3.172, 1.799, 5.977], [5.078, 5.465, 5.231], [3.427, 1.845, 7.588], [2.435, 3.657, 12.106], [10.144, 3.432, 9.902], [3.462, 0.288, 5.421], [4.916, 3.97, 7.544], [4.799, 10.25, 12.72], [6.597, 0.317, 10.811], [9.313, 2.744, 8.719], [2.324, 5.256, 11.841], [0.502, 9.185, 8.159], [1.916, 0.507, 15.951], [4.338, 4.325, 22.009], [1.861, 2.569, 23.767], [4.67, 6.074, 23.821], [9.92, 2.567, 23.822], [1.861, 6.072, 23.768], [7.568, 1.148, 17.96], [9.878, 3.385, 14.348], [3.227, 9.571, 22.294], [7.11, 9.573, 23.766], [5.815, 7.82, 23.396], [0.564, 4.317, 23.397], [4.338, 0.822, 22.01], [1.81, 7.822, 21.809], [0.563, 7.818, 23.396], [5.502, 5.46, 15.694], [2.793, 7.805, 15.18], [0.566, 0.818, 23.397], [8.478, 9.57, 22.294], [3.038, 0.874, 18.424], [4.486, 7.53, 17.67], [9.59, 0.819, 22.009], [9.304, 2.648, 18.293], [7.06, 7.818, 21.809], [2.03, 8.685, 17.769], [1.861, 9.57, 23.767], [0.531, 9.419, 20.087], [7.112, 6.073, 23.769], [9.988, 9.654, 15.984], [3.136, 9.393, 20.109], [1.358, 4.542, 19.59], [7.542, 0.168, 15.375], [3.402, 2.735, 16.357], [1.806, 7.778, 19.699], [3.861, 2.889, 18.326], [3.227, 6.074, 22.294], [5.813, 0.82, 23.397], [4.669, 9.571, 23.821], [7.108, 2.57, 23.766], [6.676, 4.452, 19.716], [1.4, 9.144, 15.902], [9.921, 6.068, 23.819], [1.81, 4.321, 21.811], [7.95, 4.239, 18.171], [8.477, 2.568, 22.295], [8.478, 6.069, 22.294], [4.667, 2.574, 23.822], [10.212, 0.613, 18.483], [2.565, 4.394, 18.105], [8.258, 4.285, 15.188], [9.588, 4.316, 22.01], [0.394, 2.65, 19.67], [3.227, 2.573, 22.294], [7.06, 0.82, 21.81], [8.291, 6.03, 20.093], [5.812, 4.322, 23.398], [9.172, 6.035, 17.94], [7.058, 4.322, 21.811], [0.397, 6.423, 19.155], [1.81, 0.823, 21.809], [9.588, 7.82, 22.007], [6.725, 0.905, 19.782], [8.216, 9.795, 20.197], [2.751, 6.088, 20.212], [1.517, 0.938, 19.725], [2.851, 2.683, 20.147], [4.339, 7.823, 22.008], [9.92, 9.568, 23.821], [4.082, 9.5, 18.226], [8.159, 2.473, 20.139], [6.979, 7.702, 19.661], [5.799, 9.531, 19.389], [9.26, 0.593, 15.381], [8.361, 7.962, 10.852], [5.134, 0.137, 16.938], [6.081, 2.656, 16.075], [6.554, 4.111, 15.194], [9.594, 9.586, 19.091], [6.546, 1.023, 16.49], [7.071, 6.717, 17.761], [0.487, 7.913, 14.062], [0.838, 5.409, 11.202], [2.375, 7.813, 13.462], [5.192, 4.574, 18.193], [9.476, 2.132, 16.259], [8.895, 8.145, 18.46], [0.171, 0.073, 11.785], [4.762, 2.454, 11.949], [10.402, 4.357, 17.898], [5.553, 2.502, 19.557], [2.261, 5.14, 15.708], [2.378, 6.006, 13.276], [5.466, 6.122, 17.359], [5.759, 6.235, 20.036]]}, "structure_after_r2SCAN": {"cell_angstrom": [10.5, 10.5, 29.0], "elements": "Si Si O O O O Si Si O Si Si Si O O Si O O O O O Si Si Si O Si Si O O Si Si O Si O O O O O Si Si O O O O O O O O O O O Si O Si O O O Si O O O Si O O O O O O O O Si Si O O O O O O O O Hf Hf O Hf Hf O O Hf O O Hf Hf O O O Hf O O O O O O O Hf O O Hf Hf Hf Hf O O Hf Hf O O O Hf Hf O O O O O O Hf O O Hf Hf O O O O Hf O O Hf O O O Hf O Hf O Ge O O O Ge Ge Ge O O O Ge O O O Sr O O O Sr O Ge O", "tags": "0101000101110111110101010110000011101111000110111011010110100001100110101222221122222221122112121212111111122221122122211121221212122111112211111111111111111111111111", "positions_angstrom": [[0.085, 1.847, 6.249], [1.052, 8.162, 9.306], [5.733, 1.923, 8.912], [9.512, 3.952, 12.357], [9.48, 2.924, 5.618], [9.494, 8.159, 6.189], [8.336, 3.964, 6.245], [9.775, 7.073, 14.333], [6.788, 7.422, 5.959], [3.311, 2.742, 11.284], [6.922, 1.742, 9.974], [3.299, 0.544, 12.942], [6.843, 3.628, 5.67], [3.674, 5.914, 11.008], [4.528, 7.32, 11.192], [3.612, 8.244, 12.155], [9.684, 1.549, 13.715], [0.02, 5.637, 14.266], [8.656, 5.58, 6.14], [6.039, 7.226, 11.871], [0.212, 9.227, 6.54], [9.905, 4.66, 10.984], [4.4, 2.756, 8.517], [6.242, 4.324, 13.262], [8.275, 7.118, 6.621], [8.827, 7.028, 9.667], [9.598, 7.295, 15.94], [4.267, 8.167, 5.178], [3.259, 9.254, 5.928], [3.869, 7.798, 8.296], [1.657, 8.867, 5.817], [5.261, 3.991, 5.931], [6.763, 1.655, 13.105], [8.686, 5.592, 10.419], [1.246, 3.265, 14.754], [4.216, 2.88, 5.306], [2.135, 9.977, 13.396], [6.334, 0.222, 12.439], [7.485, 7.922, 12.223], [3.457, 3.176, 9.745], [1.594, 2.156, 5.7], [10.28, 0.24, 6.053], [2.362, 7.375, 8.724], [4.725, 7.925, 9.687], [3.349, 1.76, 13.991], [8.092, 7.309, 8.241], [8.392, 1.53, 9.322], [2.683, 1.239, 11.554], [7.064, 3.066, 10.932], [3.715, 9.208, 7.498], [6.264, 3.02, 12.349], [1.176, 8.862, 10.723], [5.203, 6.975, 5.857], [8.436, 7.21, 13.354], [8.313, 3.641, 7.825], [7.241, 9.437, 12.814], [2.416, 2.246, 15.232], [0.012, 2.103, 7.851], [10.372, 7.061, 9.288], [4.516, 6.73, 7.297], [3.172, 1.799, 5.977], [5.078, 5.465, 5.231], [3.427, 1.845, 7.588], [2.442, 3.829, 12.066], [10.106, 3.476, 9.895], [3.462, 0.288, 5.421], [4.916, 3.97, 7.544], [4.784, 10.451, 12.798], [6.566, 0.425, 10.841], [9.313, 2.744, 8.719], [2.291, 5.41, 11.742], [0.502, 9.185, 8.159], [1.888, 0.84, 15.837], [4.137, 4.92, 21.799], [1.66, 3.164, 23.557], [4.469, 6.669, 23.61], [9.719, 3.162, 23.611], [1.66, 6.667, 23.557], [7.389, 1.743, 17.789], [9.808, 3.724, 14.29], [3.026, 10.166, 22.084], [6.909, 10.168, 23.555], [5.614, 8.415, 23.185], [0.363, 4.912, 23.186], [4.137, 1.417, 21.8], [1.609, 8.417, 21.598], [0.362, 8.413, 23.185], [5.45, 5.955, 15.421], [2.61, 8.005, 15.037], [0.365, 1.412, 23.186], [8.277, 10.165, 22.083], [2.887, 1.437, 18.264], [4.456, 8.132, 17.399], [9.389, 1.414, 21.799], [9.14, 3.195, 18.125], [6.859, 8.413, 21.598], [1.937, 9.131, 17.572], [1.66, 10.165, 23.557], [0.355, 9.983, 19.871], [6.911, 6.668, 23.558], [9.926, 10.039, 15.825], [2.95, 9.963, 19.906], [1.204, 5.085, 19.394], [7.44, 0.514, 15.351], [3.313, 3.166, 16.195], [1.619, 8.327, 19.5], [3.717, 3.441, 18.155], [3.026, 6.669, 22.084], [5.612, 1.415, 23.186], [4.468, 10.166, 23.61], [6.907, 3.165, 23.555], [6.499, 5.042, 19.5], [1.312, 9.49, 15.682], [9.72, 6.663, 23.608], [1.609, 4.916, 21.6], [7.801, 4.795, 17.991], [8.276, 3.163, 22.085], [8.276, 6.664, 22.083], [4.466, 3.169, 23.612], [10.046, 1.175, 18.283], [2.413, 4.917, 17.907], [8.208, 4.755, 15.091], [9.387, 4.911, 21.8], [0.225, 3.2, 19.498], [3.026, 3.168, 22.083], [6.859, 1.415, 21.599], [8.096, 6.614, 19.893], [5.611, 4.917, 23.187], [9.031, 6.571, 17.771], [6.857, 4.917, 21.601], [0.218, 6.959, 19.001], [1.609, 1.418, 21.599], [9.388, 8.414, 21.796], [6.535, 1.485, 19.589], [8.042, 10.39, 19.982], [2.586, 6.657, 20.003], [1.341, 1.484, 19.524], [2.673, 3.269, 19.952], [4.138, 8.418, 21.797], [9.719, 10.163, 23.61], [3.916, 10.056, 18.026], [7.987, 3.041, 19.947], [6.787, 8.285, 19.422], [5.616, 10.12, 19.202], [9.146, 0.967, 15.269], [8.318, 8.098, 10.811], [4.973, 0.696, 16.756], [5.965, 3.135, 15.819], [6.512, 4.587, 14.991], [9.416, 10.151, 18.88], [6.414, 1.526, 16.305], [6.962, 7.249, 17.527], [0.371, 8.241, 13.769], [0.824, 5.484, 11.069], [2.261, 8.039, 13.295], [5.048, 5.145, 17.928], [9.33, 2.547, 16.101], [8.722, 8.702, 18.263], [0.107, 0.092, 11.831], [4.773, 2.667, 11.885], [10.252, 4.884, 17.719], [5.387, 3.103, 19.381], [2.222, 5.476, 15.526], [2.268, 6.24, 13.124], [5.366, 6.677, 17.071], [5.579, 6.824, 19.787]]}, "run_times": ["melt and quench of 2 cells with the learned potential PET-MAD, 64 runs (166 atoms): 2,012 to 7,295 s each on 4 vCPUs (AMD EPYC, Intel Xeon).", "r²SCAN relaxation, 128 runs (166 atoms): 103 to 1,021 s each on 16 vCPUs (AMD EPYC, Intel Xeon).", "HSE06 single point, 4 runs (166 atoms): 735 to 802 s each on 16 vCPUs (AMD EPYC, Intel Xeon)."]}